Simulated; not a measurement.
{"formula": "Sr6V9O2S22", "space_group": "P-1", "property": "band gap", "method": {"name": "HSE06, without phonons or spin–orbit coupling", "program": "dft", "known_error": "In our tests on seven magnetic oxides of Ti or V, HSE06's gap was 0.9 to 2.2 eV wider than the measured one."}, "notes": ["The least direct gap is taken within one spin.", "HSE06 can hold up moments and open a false gap in a compound that is really a metal, as many with one d electron or a mixed valence are.", "The remaining notes are on the crystal's structure and ground state.", "r²SCAN can choose the wrong magnetic order, or give one to a crystal that really has none."], "caution": "The crystal's structure or ground state is in some doubt; see the notes after the results.", "structure": {"cell": {"a": 8.935, "b": 12.647, "c": 15.491, "alpha": 78.9, "beta": 89.97, "gamma": 69.87}, "sites": [["Sr", "2i", 0.0202, 0.1617, 0.2958], ["Sr", "2i", 0.0981, 0.1687, 0.0125], ["Sr", "2i", 0.1296, 0.1713, 0.6198], ["Sr", "2i", 0.3672, 0.8429, 0.8812], ["Sr", "2i", 0.4095, 0.8309, 0.498], ["Sr", "2i", 0.4645, 0.8312, 0.2032], ["V", "2i", 0.0182, 0.9584, 0.1715], ["V", "2i", 0.0542, 0.5033, 0.6087], ["V", "2i", 0.1022, 0.4994, 0.8085], ["V", "2i", 0.1996, 0.4955, 0.0391], ["V", "2i", 0.2391, 0.4991, 0.2427], ["V", "2i", 0.3258, 0.5009, 0.4766], ["V", "2i", 0.3737, 0.5046, 0.6762], ["V", "2i", 0.4631, 0.4985, 0.9048], ["V", "2i", 0.4792, 0.0347, 0.3273], ["O", "2i", 0.0548, 0.895, 0.8501], ["O", "2i", 0.4488, 0.1112, 0.6493], ["S", "2i", 0.0168, 0.3921, 0.0787], ["S", "2i", 0.046, 0.9093, 0.5132], ["S", "2i", 0.05, 0.6209, 0.1353], ["S", "2i", 0.0981, 0.3747, 0.296], ["S", "2i", 0.122, 0.6055, 0.3548], ["S", "2i", 0.1479, 0.8998, 0.2984], ["S", "2i", 0.1621, 0.3848, 0.5053], ["S", "2i", 0.1722, 0.9029, 0.0699], ["S", "2i", 0.1799, 0.1012, 0.8269], ["S", "2i", 0.1867, 0.6345, 0.5638], ["S", "2i", 0.2387, 0.3714, 0.7193], ["S", "2i", 0.2631, 0.6181, 0.7821], ["S", "2i", 0.3039, 0.3813, 0.932], ["S", "2i", 0.3203, 0.907, 0.6751], ["S", "2i", 0.3256, 0.0933, 0.4281], ["S", "2i", 0.329, 0.6293, 0.9931], ["S", "2i", 0.3472, 0.0931, 0.2004], ["S", "2i", 0.3875, 0.3751, 0.1507], ["S", "2i", 0.4176, 0.6052, 0.2075], ["S", "2i", 0.4468, 0.3927, 0.3654], ["S", "2i", 0.4548, 0.0909, 0.9848], ["S", "2i", 0.4743, 0.6228, 0.4165]], "relaxed_in": "r²SCAN", "starting_structure": "a measured one from the Crystallography Open Database"}, "values": {"band_gap_eV": 1.02, "gap_type": "between opposite spins", "valence_top_at": "Γ", "conduction_bottom_at": "Γ", "least_direct_gap_eV": 1.08, "least_direct_gap_at": "Γ"}, "ground_state": {"method": "r²SCAN", "program": "dft", "energy_above_hull_meV_per_atom": 0, "band_gap_eV": 0.37, "magnetic_order": "ferromagnetic", "kind_of_order_is_decided_in_this_method": false}, "notes_on_the_results": {"notes": ["The valence top is in the minority spin, and the conduction bottom in the other.", "The remaining notes are on the crystal's structure and ground state.", "The crystal's relaxation began in space group R-3 with 39 atoms in the primitive cell, and didn't keep that symmetry.", "The magnetic order is undecided, since an order that lay near or below parallel spins in rougher runs has no final run on this structure."]}, "run_times": {"this_property": ["HSE06 single point with band energies (78 atoms, 4 k-points, bands at 2 k-points, spin-polarised): 4.8 min on 32 vCPUs (Intel Xeon)."]}}